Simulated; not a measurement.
{"formula": "ZrTaV4", "space_group": "F-43m", "property": "magnetic ground state among collinear orders", "method": {"name": "r²SCAN", "program": "dft", "known_error": "On metals of V to Ni other than oxides and halides in our tests, it told rightly whether a magnet has a net moment or is an antiferromagnet in 82 of 96, made strong magnets' net moments 14% too large on average, and gave moments to 13 of 22 that have no magnetic order. Its competing phases and elements may have used any of our builds. Put on one zero, their energies agreed within 0.13 meV per atom in nine of ten, but about one magnetic run in fifty ended in another state."}, "notes": ["The moments are spins alone, and a site's is that within a sphere whose radius is about 0.4 of its atom's shortest bond.", "The values with spin–orbit coupling rest on a further run, with no atom moved and the spins started along c. All the others leave it out.", "Moments that are too large can reverse the polarisation's sign, as they do in iron.", "In our tests r²SCAN made most magnetic metals' net moments too large, a few by over half. A weak moment can be several times too large, and even a large one may not be real."], "caution": "Some of these results are doubtful; see the notes after them.", "structure": {"cell": {"a": 7.222}, "sites": [["Zr", "4a", 0, 0, 0], ["Ta", "4c", 0.25, 0.25, 0.25], ["V", "16e", 0.6248, 0.6248, 0.6248]], "relaxed_in": "r²SCAN", "starting_structure": "a calculated one from the Alexandria database"}, "values": {"magnetic_order": "ferromagnetic", "kind_of_order_is_decided_in_this_method": true, "net_moment_μB_per_formula_unit": 1.85, "magnetisation_T": 0.23, "site_moments_μB": {"Zr": 0.1, "V": 0.27}, "spin_polarisation_at_fermi_level_percent": -39, "with_spin_orbit": {"sizes_of_spin_moments_μB": {"V": 0.28}, "net_spin_moment_μB_per_formula_unit": 1.78}, "without_it_on_the_same_k_points": {"sizes_of_spin_moments_μB": {"V": 0.3}, "net_spin_moment_μB_per_formula_unit": 1.97}, "list_of_orders": [{"order": "parallel spins", "energy_meV_per_magnetic_atom": 0}, {"order": "no moments", "energy_meV_per_magnetic_atom": 4.5}]}, "ground_state": {"method": "r²SCAN", "program": "dft", "energy_above_hull_meV_per_atom": 77}, "notes_on_the_results": {"notes": ["By their coarse meshes of k-points, the list's energies can be several meV off.", "The polarisation is averaged over about 0.1 eV, and is negative since it favours the minority spin.", "DFT often gives a metal weak moments that the real one lacks, so this one's may not be real.", "This is the lowest state found from eight collinear starts. The list's distances and energies, per V, are from rougher runs with fewer k-points, on the structure relaxed from parallel spins. With the two compared states relaxed and with the full k-points, the best other state lies 5.7 meV per V higher."]}}